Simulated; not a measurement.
{"formula": "CsMnCl3", "space_group": "R-3m", "property": "Bader charges", "method": {"name": "r²SCAN+U+rVV10 (U = 1.7 eV on Mn), with Bader's analysis of the density", "program": "our DFT code", "known_error": "In our tests on over 100 crystals, our DFT code's and VASP's mean charges of an element differed by 0.01 e in the median, and by about 0.3 e at most, in perchlorates, where our DFT code's match a calculation with all the electrons."}, "notes": ["A Bader charge is not an oxidation state: in a salt it's usually smaller, and in an alloy it also counts how the atoms share the space.", "Our own script averages the atoms' charges, and gives any maximum of the density on a bond between two like atoms of a non-metal or metalloid to those atoms.", "The remaining notes are on the crystal's structure and ground state.", "In our tests on five chlorides and bromides, the gap in r²SCAN with a U was up to 1.5 eV too narrow.", "r²SCAN+U+rVV10 can choose the wrong magnetic order, or give one to a crystal that really has none."], "values": {"mean_charges_e": {"Cs": 0.88, "Mn": 1.45, "Cl": -0.78}, "mean_basin_volumes_Å3": {"Cs": 36.4, "Mn": 11.0, "Cl": 30.0}}, "structure": {"cell": {"a": 7.239, "c": 27.267}, "sites": [["Cs", "3a", 0, 0, 0], ["Cs", "6c", 0, 0, 0.2196], ["Mn", "3b", 0, 0, 0.5], ["Mn", "6c", 0, 0, 0.3844], ["Cl", "9e", 0.5, 0, 0], ["Cl", "18h", 0.1596, 0.8404, 0.5571]], "relaxed_in": "r²SCAN+U+rVV10 (U = 1.7 eV on Mn)", "starting_structure": "a measured one from the Crystallography Open Database"}, "ground_state": {"method": "r²SCAN+U+rVV10", "program": "our DFT code", "energy_above_hull_meV_per_atom": 0, "magnetic_order": "antiferromagnetic"}, "run_times": {"this_property": ["Our DFT code, r²SCAN+U+rVV10 single point with Bader charges (30 atoms, 50 k-points, spin-polarised): 44 s on 16 vCPUs (AMD EPYC)."]}}